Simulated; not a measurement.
{"material": "amorphous SiO₂/largely crystalline HfO₂ with an oxide layer of 75% Sr and 25% Mg", "family": "dipole layers between amorphous silica and largely crystalline hafnia", "design": {"dopant": "Mg", "codopant": "Sr", "share": 75}, "added_cations_1e14_per_cm2": {"Mg": 1.81, "Sr": 5.44}, "method": "Learned potentials made this structure. NEP89 quenched the two films, and PET-MAD relaxed them, and then, with every mass set to 25 u, melted the middle of the stack at 5000 K, held it at 3200 K for 4.5 ps, cooled it to 1400 K in 9 ps and then to 100 K, and relaxed it. r²SCAN at 500 eV (PAW, Γ point, dipole correction) then relaxed it for up to 12 steps, towards 0.12 eV/Å. Atoms tagged 0 stayed where the potentials put them, and those tagged 2 moved as one body. The undoped stacks' and crystalline oxides' values were calculated beforehand in the DFT code, with the same PAW files. A threshold shift is the vacuum step of a blank, which is the same stack with a layer of HfO₂, less this stack's.", "check_against_measurements": "This method missed its check: for six elements, differences between mean shifts were 0.32 V off, where 0.25 was allowed and predicting no change gives 0.44. That supports a large change's direction, and not its size. The other quantities are unchecked. Measured with Sr alone, in other stacks: the most negative of five caps of unknown dose (Kirsch et al., Applied Physics Letters, 2008), whose shifts were 0.25 to 0.6 V in size (Sivasubramani et al., VLSI Symposium 2007).", "limits": "There is no silicon channel, gate metal or fixed charge, and the layer was put at the interface by hand. The potentials have no explicit long-range electrostatics. PET-MAD's energies favour large dipoles more than r²SCAN's do, so it probably exaggerates differences between layers. The slab's free faces can set its gap. The melt's height is fixed by an assumed volume for each oxide, which the added thickness mostly repeats.", "note": "This is one small glass. Its step scatters from glass to glass by 0.6 to 1.2 V, depending on the layer, so only the mean of many is a prediction. A state's shares are as the DFT code divides it among the atoms, and another division would give other shares.", "zero_of_the_shifts": "The blank only adds HfO₂ to HfO₂, which should shift nothing, yet its vacuum step lies 0.26 ± 0.05 V from that of the stack with no layer, for an unknown cause. So the zero of these shifts is unsure by about that much, and those from the blank were mostly more negative than the measured ones.", "threshold_shift_of_all_cells_V": {"mean": -1.016, "standard_error": 0.078, "cells": 127, "mean_from_the_stack_with_no_layer": -0.744}, "r2SCAN": {"vacuum_step_hafnia_less_silica_eV": -0.586, "slab_gap_eV": 3.797, "highest_filled_state_shares": {"O": 0.92, "Si": 0.0, "Hf": 0.03, "Sr": 0.05, "Mg": 0.01}, "lowest_empty_state_shares": {"O": 0.59, "Si": 0.09, "Hf": 0.08, "Sr": 0.24, "Mg": 0.01}, "threshold_shift_V": -0.875, "largest_force_left_eV_per_angstrom": 0.574, "dopants": {"Mg": {"effective_coordination_number": 4.32, "oxygen_bond_angstrom": 1.991, "share_of_its_oxygens_on_Si": 0.56, "share_of_its_oxygens_on_Hf": 0.44}, "Sr": {"effective_coordination_number": 5.0, "oxygen_bond_angstrom": 2.506, "share_of_its_oxygens_on_Si": 0.52, "share_of_its_oxygens_on_Hf": 0.52}}, "Si_O_Si_bridges": 44, "oxygens_on_one_Si": 8, "O_O_bonds": 0}, "structure_from_the_learned_potentials": {"cell_angstrom": [10.5, 10.5, 29.0], "elements": "O Si O O O O O O O O O O O Si Si Si O O Si Si O O O O Si Si O Si Si O Si O Si O O O O Si O Si Si O O O Si O O O O O Si O O O O O O O Si O Si O Si O O Si Si Si Si O O O Hf O O Hf Hf O O O O O O O O O O O O Hf O O O Hf O Hf O O O O O O Hf O Hf O O Hf Hf Hf O O Hf O O O Hf Hf O O O O Hf O Hf Hf O Hf O Hf O Hf O O Hf Hf O O O Hf O O O Hf Sr Sr O O Mg Sr O O O Sr O O Mg Sr Sr O", "tags": "0110011100010000110011011111000110010011100000101001011000011110001100111112112222211121222111121121222111221121222211221121212211222112221112121111111111111111", "positions_angstrom": [[9.02, 7.674, 6.319], [6.275, 10.103, 11.838], [3.306, 7.328, 11.032], [6.569, 7.898, 8.929], [5.704, 0.952, 7.971], [10.063, 9.968, 12.094], [7.371, 6.006, 13.055], [2.608, 1.961, 9.686], [7.184, 9.766, 6.382], [5.627, 4.313, 5.753], [6.888, 3.154, 7.638], [1.415, 3.584, 11.586], [9.786, 10.264, 6.279], [10.114, 6.482, 6.658], [3.222, 9.884, 6.6], [6.782, 3.162, 6.01], [0.284, 4.184, 15.642], [2.108, 9.069, 12.708], [4.653, 4.762, 7.019], [9.652, 3.538, 6.294], [5.804, 5.96, 10.781], [1.018, 6.142, 10.868], [3.261, 10.345, 8.152], [5.793, 2.647, 10.01], [6.103, 5.416, 12.331], [2.42, 6.332, 10.079], [1.76, 10.18, 10.567], [3.82, 6.361, 14.458], [9.175, 4.836, 8.916], [6.327, 1.685, 5.519], [5.993, 0.391, 6.447], [7.002, 9.982, 10.408], [1.169, 10.285, 12.106], [0.166, 2.249, 6.152], [3.303, 5.57, 6.595], [4.885, 5.478, 13.502], [5.41, 5.811, 7.985], [2.508, 6.942, 7.012], [5.883, 1.162, 12.19], [5.474, 2.593, 11.575], [7.804, 8.731, 9.664], [2.224, 7.022, 8.604], [3.272, 8.268, 6.519], [9.987, 6.098, 8.25], [8.67, 9.215, 6.81], [1.891, 0.118, 5.978], [8.542, 7.833, 10.721], [4.352, 3.371, 7.856], [7.373, 9.682, 12.99], [10.084, 5.055, 5.847], [0.534, 0.724, 6.682], [9.768, 4.301, 10.302], [1.067, 7.062, 6.3], [1.43, 1.004, 13.102], [6.296, 3.758, 12.316], [8.748, 9.251, 8.431], [8.274, 3.358, 5.438], [9.363, 3.619, 7.877], [5.638, 2.512, 8.444], [3.875, 2.934, 11.748], [9.035, 9.506, 13.308], [4.827, 9.325, 11.891], [0.293, 4.795, 11.451], [4.597, 10.316, 5.879], [0.81, 0.624, 8.311], [6.348, 6.304, 9.185], [2.718, 3.283, 10.615], [3.531, 8.388, 12.257], [2.168, 0.381, 9.201], [7.698, 5.417, 9.18], [9.25, 10.483, 14.573], [2.997, 4.769, 9.941], [0.397, 7.471, 18.436], [2.002, 3.451, 17.972], [7.4, 8.805, 19.824], [2.106, 0.72, 23.129], [2.234, 10.242, 19.292], [9.096, 3.482, 17.977], [3.856, 7.118, 23.561], [3.855, 9.926, 23.502], [7.354, 9.927, 23.509], [7.357, 1.869, 23.56], [3.856, 4.676, 23.507], [7.303, 0.823, 19.627], [7.388, 3.55, 19.91], [7.176, 6.519, 16.355], [9.096, 4.723, 21.553], [4.115, 6.069, 19.125], [9.105, 7.444, 21.746], [9.105, 0.722, 23.132], [5.604, 9.971, 21.548], [5.68, 3.611, 17.932], [2.482, 5.507, 14.519], [5.606, 10.148, 19.362], [2.527, 0.789, 17.545], [2.106, 5.97, 23.134], [0.419, 6.101, 19.879], [9.191, 8.75, 17.812], [9.095, 9.971, 21.548], [0.35, 3.603, 19.894], [7.354, 4.678, 23.515], [5.605, 4.722, 21.552], [5.607, 0.721, 23.133], [3.724, 3.163, 16.045], [5.624, 4.777, 19.527], [1.941, 6.164, 17.786], [3.856, 1.866, 23.559], [0.357, 3.307, 22.034], [0.255, 2.255, 17.795], [2.061, 4.819, 19.461], [2.104, 4.718, 21.551], [4.226, 6.644, 16.034], [3.858, 8.556, 22.031], [2.107, 2.192, 21.742], [5.606, 7.443, 21.748], [2.103, 9.967, 21.546], [3.794, 7.552, 17.869], [9.162, 4.866, 19.441], [0.354, 9.926, 23.499], [0.357, 7.118, 23.559], [3.926, 0.835, 19.643], [0.364, 8.848, 19.896], [0.356, 8.555, 22.03], [2.027, 8.703, 17.718], [7.356, 3.312, 22.036], [9.064, 10.194, 19.355], [7.357, 7.12, 23.562], [3.857, 3.307, 22.033], [8.879, 0.91, 17.697], [7.365, 2.28, 18.09], [0.358, 1.867, 23.558], [9.105, 5.973, 23.137], [5.608, 2.194, 21.748], [7.24, 6.017, 19.357], [7.531, 7.448, 17.998], [5.607, 5.972, 23.137], [9.106, 2.195, 21.746], [0.355, 4.677, 23.505], [9.375, 6.244, 17.879], [3.866, 2.268, 17.859], [3.803, 8.764, 19.713], [2.106, 7.441, 21.744], [3.826, 3.591, 19.854], [7.356, 8.561, 22.034], [1.225, 10.068, 15.466], [9.311, 6.016, 15.175], [9.394, 7.994, 13.708], [5.633, 0.961, 17.679], [2.01, 4.745, 16.325], [2.294, 3.048, 14.025], [3.893, 7.786, 13.712], [7.373, 2.424, 15.985], [10.01, 5.128, 12.779], [7.199, 10.47, 15.863], [0.421, 0.804, 19.259], [5.653, 8.59, 17.814], [8.916, 6.787, 12.225], [5.922, 4.403, 15.656], [9.409, 2.501, 14.57], [0.532, 1.617, 16.013]]}, "structure_after_r2SCAN": {"cell_angstrom": [10.5, 10.5, 29.0], "elements": "O Si O O O O O O O O O O O Si Si Si O O Si Si O O O O Si Si O Si Si O Si O Si O O O O Si O Si Si O O O Si O O O O O Si O O O O O O O Si O Si O Si O O Si Si Si Si O O O Hf O O Hf Hf O O O O O O O O O O O O Hf O O O Hf O Hf O O O O O O Hf O Hf O O Hf Hf Hf O O Hf O O O Hf Hf O O O O Hf O Hf Hf O Hf O Hf O Hf O O Hf Hf O O O Hf O O O Hf Sr Sr O O Mg Sr O O O Sr O O Mg Sr Sr O", "tags": "0110011100010000110011011111000110010011100000101001011000011110001100111112112222211121222111121121222111221121222211221121212211222112221112121111111111111111", "positions_angstrom": [[9.02, 7.674, 6.319], [6.283, 10.107, 11.721], [3.303, 7.378, 10.988], [6.569, 7.898, 8.929], [5.704, 0.952, 7.971], [10.058, 9.872, 11.922], [7.216, 6.034, 12.979], [2.58, 1.943, 9.713], [7.184, 9.766, 6.382], [5.627, 4.313, 5.753], [6.888, 3.154, 7.638], [1.453, 3.613, 11.622], [9.786, 10.264, 6.279], [10.114, 6.482, 6.658], [3.222, 9.884, 6.6], [6.782, 3.162, 6.01], [1.319, 3.799, 15.522], [2.159, 9.162, 12.697], [4.653, 4.762, 7.019], [9.652, 3.538, 6.294], [5.711, 5.931, 10.669], [1.035, 6.152, 10.883], [3.261, 10.345, 8.152], [5.834, 2.566, 10.001], [6.012, 5.42, 12.192], [2.432, 6.337, 10.078], [1.788, 10.0, 10.443], [4.036, 6.546, 14.272], [9.175, 4.836, 8.916], [6.327, 1.685, 5.519], [5.993, 0.391, 6.447], [7.04, 10.033, 10.318], [1.149, 10.256, 11.933], [0.166, 2.249, 6.152], [3.303, 5.57, 6.595], [4.688, 5.475, 13.178], [5.41, 5.811, 7.985], [2.508, 6.942, 7.012], [5.976, 1.169, 12.244], [5.524, 2.58, 11.556], [7.812, 8.72, 9.654], [2.224, 7.022, 8.604], [3.272, 8.268, 6.519], [9.987, 6.098, 8.25], [8.67, 9.215, 6.81], [1.891, 0.118, 5.978], [8.487, 7.811, 10.751], [4.352, 3.371, 7.856], [7.356, 9.571, 12.844], [10.084, 5.055, 5.847], [0.534, 0.724, 6.682], [9.792, 4.311, 10.299], [1.067, 7.062, 6.3], [1.348, 1.138, 12.647], [6.32, 3.775, 12.243], [8.748, 9.251, 8.431], [8.274, 3.358, 5.438], [9.363, 3.619, 7.877], [5.638, 2.512, 8.444], [3.921, 2.87, 11.702], [9.035, 9.414, 13.141], [4.778, 9.484, 11.662], [0.329, 4.795, 11.444], [4.597, 10.316, 5.879], [0.81, 0.624, 8.311], [6.348, 6.304, 9.185], [2.717, 3.273, 10.636], [3.558, 8.498, 12.139], [2.168, 0.381, 9.201], [7.698, 5.417, 9.18], [9.209, 10.475, 14.336], [3.001, 4.76, 9.952], [1.337, 7.552, 18.111], [2.917, 3.538, 17.635], [8.303, 8.929, 19.358], [3.036, 0.826, 22.685], [3.092, 10.38, 18.862], [10.014, 3.606, 17.458], [4.785, 7.224, 23.116], [4.785, 10.032, 23.057], [8.284, 10.033, 23.065], [8.287, 1.975, 23.115], [4.786, 4.782, 23.062], [8.217, 0.942, 19.106], [8.337, 3.645, 19.442], [8.082, 6.453, 16.041], [10.026, 4.829, 21.109], [5.131, 6.2, 18.692], [10.034, 7.55, 21.301], [10.035, 0.828, 22.687], [6.534, 10.077, 21.103], [6.595, 3.731, 17.482], [2.538, 6.08, 14.596], [6.532, 10.246, 18.907], [3.32, 1.054, 17.182], [3.036, 6.076, 22.689], [1.3, 6.202, 19.535], [10.162, 8.848, 17.392], [10.024, 10.077, 21.103], [1.242, 3.714, 19.48], [8.283, 4.784, 23.07], [6.534, 4.828, 21.108], [6.537, 0.827, 22.689], [4.556, 3.3, 15.665], [6.599, 4.906, 19.078], [2.868, 6.252, 17.492], [4.785, 1.972, 23.115], [1.286, 3.413, 21.589], [1.208, 2.281, 17.108], [2.932, 4.902, 19.085], [3.033, 4.824, 21.107], [4.893, 6.638, 15.664], [4.787, 8.662, 21.586], [3.036, 2.298, 21.297], [6.536, 7.549, 21.304], [3.033, 10.073, 21.102], [4.679, 7.683, 17.517], [10.075, 4.925, 18.999], [1.283, 10.032, 23.055], [1.286, 7.224, 23.115], [4.841, 0.944, 19.203], [1.283, 8.992, 19.49], [1.286, 8.661, 21.585], [2.903, 8.826, 17.342], [8.286, 3.418, 21.592], [10.001, 10.347, 18.907], [8.287, 7.226, 23.117], [4.786, 3.413, 21.589], [9.867, 1.072, 17.227], [8.302, 2.392, 17.562], [1.287, 1.973, 23.114], [10.034, 6.079, 22.692], [6.538, 2.3, 21.303], [8.2, 6.15, 18.943], [8.442, 7.568, 17.553], [6.536, 6.078, 22.693], [10.036, 2.301, 21.301], [1.284, 4.783, 23.06], [10.329, 6.359, 17.478], [4.77, 2.438, 17.611], [4.717, 8.884, 19.287], [3.035, 7.547, 21.299], [4.771, 3.701, 19.413], [8.285, 8.667, 21.589], [0.892, 9.579, 15.285], [10.396, 5.766, 15.107], [9.529, 7.97, 13.626], [6.476, 1.088, 17.24], [2.979, 4.748, 16.057], [2.919, 2.503, 14.06], [4.159, 7.965, 13.516], [8.119, 2.586, 15.467], [10.011, 5.069, 12.775], [6.935, 11.05, 15.034], [1.31, 0.931, 18.837], [6.53, 8.677, 17.347], [8.827, 6.716, 12.284], [6.665, 4.691, 15.185], [10.096, 2.276, 14.033], [1.337, 1.276, 15.428]]}, "run_times": ["melt and quench of 2 cells with the learned potential PET-MAD, 64 runs (160 atoms): 2,063 to 6,401 s each on 4 vCPUs (AMD EPYC, Intel Xeon).", "r²SCAN relaxation, 127 runs (160 atoms): 87 to 799 s each on 16 vCPUs (AMD EPYC, Intel Xeon).", "HSE06 single point, 4 runs (160 atoms): 402 to 529 s each on 16 vCPUs (AMD EPYC)."]}